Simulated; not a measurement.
{"formula": "CaMn2As2", "space_group": "P-3m1", "property": "vacancy", "of": {"defect": "Mn vacancy", "charge": 0}, "method": {"name": "r²SCAN supercell, relaxed in a fixed cell", "program": "dft", "known_error": "In 25 pure metals the vacancy's energy was 0.3 eV from the measured one on average and up to 1.1 eV off, and five vacancies other than O's in compounds with a gap were 0.2 to 1.1 eV too low; no alloy or metallic compound was checked, and of magnetic compounds only two oxides, whose O vacancies were 0.3 and 0.9 eV too high."}, "notes": ["It is in an antiferromagnetic supercell of 60 atoms that repeats every 11.0 Å.", "In the compound the chemical potential of Mn is at most its element's, and wherever it is lower, the vacancy costs less by as much.", "This functional tends to spread holes that may really be localised, with a distortion and a deep level, and no starting structure was made to localise a single one.", "Only the neutral defect was calculated, though in a crystal with a gap a charged one may cost less.", "The remaining notes are on the crystal's structure and ground state.", "A non-collinear magnetic order, of which none was calculated, may be lower.", "r²SCAN can choose the wrong magnetic order, or give one to a crystal that really has none."], "caution": "Some of these results are doubtful; see the notes after them.", "values": {"formation_energy_with_its_atom_put_in_its_element_eV": 1.42, "the_same_with_no_atom_moved_eV": 1.74, "element_as": "antiferromagnetic δ-Mn (space group Im-3m, lower in r²SCAN than its usual form)", "change_of_net_moment_muB": 5.0}, "structure": {"cell": {"a": 4.225, "c": 6.968}, "sites": [["Ca", "1a", 0, 0, 0], ["Mn", "2d", "1/3", "2/3", 0.3797], ["As", "2d", "1/3", "2/3", 0.7414]], "relaxed_in": "r²SCAN", "starting_structure": "a calculated one from the Materials Project"}, "ground_state": {"method": "r²SCAN", "program": "dft", "energy_above_hull_meV_per_atom": 0, "magnetic_order": "antiferromagnetic"}, "notes_on_the_results": {"notes": ["Relaxing moves the nearest atoms: 4 As by 0.08 Å outwards on average; 3 Mn by 0.12 Å inwards.", "The crystal's gap in r²SCAN is 0.39 eV, and the vacancy leaves 2.0 holes in the valence band or near it. Electrons or holes crowd the band of so small a cell, and an estimate of that, 0.33 eV, has been taken off the energy. Even so, the vacancy's energy can lie 0.5 eV from a lone one's.", "A learned potential (PET-OMat) gave DFT its first guess, and found no other low minimum by pushing the atoms around this vacancy. Four further starting structures for DFT had a new bond between two of the vacancy's anions, or one anion moved into the empty site. Those gave no clearly lower form.", "The remaining notes are on the crystal's structure and ground state.", "Learned potentials relaxed some other structures of this formula and put them higher, and DFT didn't calculate them, so one may still be lower.", "In rougher runs, whose k-points may differ, another magnetic order lies only 0.3 meV per Mn above the one that is given, and has a gap in r²SCAN that is about 0.6 eV wider.", "Without a U, the gap in r²SCAN of a compound with moments on an open d shell can be several times too narrow."]}, "run_times": {"this_property": ["The learned potential PET-OMat, relaxations of a supercell with a vacancy (59 atoms, 1 defect position): 41 s on 16 vCPUs (AMD EPYC).", "r²SCAN relaxation in a fixed cell, 6 runs (3×3×3 k-mesh, spin-polarised): from 73 s (59 atoms, 4 steps) to 8.5 min (59 atoms, 15 steps) on 16 vCPUs (AMD EPYC), summing to 30 min.", "r²SCAN single point, 7 runs (59 atoms, spin-polarised): from 58 s to 2.5 min (both of those: 3×3×3 k-mesh) on 16 vCPUs (AMD EPYC), summing to 12 min.", "r²SCAN single point, 2 runs (5 atoms, spin-polarised): 19 s (324 k-points) and 22 s (384 k-points) on 4 vCPUs (AMD EPYC).", "Together these used 12 vCPU-hours.", "Its runs, timed or not, include those on the perfect crystal, but not any shared ones behind its element's energy."]}}